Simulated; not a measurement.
{"formula": "NiRuAl2", "space_group": "P4/mmm", "property": "optical response and colour of a metal", "method": {"name": "r²SCAN", "program": "dft", "known_error": "In our tests on 21 metals, its reflectance near 633 nm missed the measured one by 4 percentage points in the median, but by 19 to 28 in copper, TiN and AuAl₂, and in an earlier test by 38 in VN."}, "notes": ["The spectrum is that of independent particles, without local fields or spin–orbit coupling. The free electrons' damping isn't calculated, but taken as 0.1 eV. The transitions between bands are smeared by 0.1 eV, and their lifetimes, which would smooth peaks and dips, are left out.", "A reflectance is a flat surface's at normal incidence, and the colour is that of its mirror reflection in daylight. They and ε are means over polarisations. The film is free-standing and has that mean ε, and the sunlight is AM1.5G. The sphere is far smaller than the wavelength, and a value for a range is a mean over photon energy.", "The lowest plasmon is taken as the first energy at which ε₁ rises through zero with an ε₂ under 2, or under 5 if that zero is sharp. The strongest peak of energy loss can lie far higher. Over 8 eV ε₁ often grazes zero, so the plasmon can be many eV wide, and another zero could have counted. Its energy hasn't been tested against measurement."], "structure": {"cell": {"a": 2.978, "c": 5.678}, "sites": [["Ni", "1a", 0, 0, 0], ["Ru", "1b", 0, 0, 0.5], ["Al", "2h", 0.5, 0.5, 0.2501]], "relaxed_in": "r²SCAN", "starting_structure": "a calculated one from the Open Quantum Materials Database"}, "values": {"unscreened_plasma_energy_of_free_electrons_eV": 5.02, "least_unscreened_plasma_energy_over_polarisations_eV": 4.56, "polarisation_of_plasmon_and_onset": "across c", "lowest_plasmon_eV": 20.78, "interband_onset_eV": null, "reflectance_percent": {"450 nm": 40, "550 nm": 43, "633 nm": 52, "650 nm": 53}, "permittivity_at_633_nm": {"ε1": -3.2, "ε2": 13}, "interband_ε2": {"0.5 eV": 34, "0.75 eV": 35, "1 eV": 24, "1.25 eV": 23, "1.5 eV": 21, "2 eV": 12, "3 eV": 9.3, "5 eV": 6.9}, "plasmonic_quality_−ε1/ε2_at_633_nm": 0.26, "colour_CIELAB": {"L*": 73, "a*": 5, "b*": 5, "C*": 7}, "sunlight_absorbed_by_an_opaque_piece_percent": 44, "daylight_through_a_10_nm_film_percent": 39, "width_of_hyperbolic_range_eV": 0.0, "absorption_of_a_small_sphere_in_water_um2_per_um3": {"400 to 700 nm": 21, "700 to 1350 nm": 6.7}, "mean_interband_ε2_from_800_to_2500_nm": 27}, "ground_state": {"method": "r²SCAN", "program": "dft", "energy_above_hull_meV_per_atom": 39, "magnetic_order": "none"}, "notes_on_the_results": {"notes": ["The free electrons' plasma energy is 5.02 eV (5.2 across c and 4.6 along c). The plasmon is given for light polarised across c, where the crystal conducts best. That polarisation's ε₁ first rises through zero at 2.82 eV, but with an ε₂ of 9.0 that is too damped to count as a plasmon. The lowest zero that is sharp, or has little loss, is the plasmon at 20.78 eV.", "Up to 8 eV, the mean ε₂ of the transitions between bands has a local peak of 9.0 at 4.6 eV. For light polarised across c, the ε₂ of the transitions between bands is already over 1 at 0.3 eV, the lowest energy that is looked at, so no onset is given. A clear window, in which it stays under 1 just above the plasmon, is looked for only where the plasmon lies under 5 eV.", "At 633 nm, by axis, ε is −5.2 + 13i across c and 0.68 + 12i along c. Depending on the polarisation, it reflects 56% across c and 44% along c, a contrast of 13 points by the unrounded values.", "Between 0.5 and 5 eV, a small sphere of it in water absorbs with its most prominent peak at 4.04 eV, where its cross-section for each volume is 37 μm² per μm³ and ε is 1.9 + 6.9i for the polarisation that absorbs most. By 5 eV that cross-section has risen further, to 51. The sphere's plasmon needs ε₁ near −3.5 and a small ε₂.", "From 1.78 eV to 2.81 eV, ε₁ is negative for one polarisation and positive for another, and that is the widest of several such stretches. But to count as hyperbolic it has to be larger in size than ε₂ in both, and no such range is 0.05 eV wide. Within that stretch it comes nearest at 2.20 eV, where ε is −2.3 + 11i across c and 1.9 + 9.1i along c.", "The remaining notes are on the crystal's structure and ground state.", "The crystal lies 39 meV per atom above another structure of this formula, one from OQMD in space group P4/mmm too but with its atoms arranged differently."]}, "run_times": {"this_property": ["r²SCAN single point with independent-particle optics (4 atoms, 1,152 k-points, 48 bands, k·p interpolation between the k-points): 42 s on 4 vCPUs (Intel Xeon)."]}}